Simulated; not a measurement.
{"formula": "AuSbS", "space_group": "P2_13", "property": "plasma frequency and Fermi velocity", "method": {"name": "r²SCAN", "program": "The DFT code and BoltzTraP2 26.3.1", "known_error": "In our tests on 28 metals, its plasma frequencies missed the measured ones by 13% in the median and were mostly too high, most of all in the magnets Fe and FeSn, at 1.7 and 2.6 times the measured."}, "notes": ["BoltzTraP2 interpolated the bands from 791 irreducible k-points. The sums over the Fermi surface are at 300 K, without spin–orbit coupling. The plasma frequency is Drude's, unscreened. All electrons are taken to have one mean free path λ, which isn't calculated. Correlations that make electrons heavier are left out."], "values": {"plasma_frequency_eV": 3.03, "rms_fermi_velocity_1e5_m_per_s": 3.49, "resistivity_times_mean_free_path_1e-16_ohm_m2": 21.1}, "structure": {"cell": {"a": 6.512}, "sites": [["Au", "4a", 0.0053, 0.0053, 0.0053], ["Sb", "4a", 0.3836, 0.3836, 0.3836], ["S", "4a", 0.6012, 0.6012, 0.6012]], "relaxed_in": "r²SCAN", "starting_structure": "a calculated one from the Alexandria database"}, "ground_state": {"method": "r²SCAN", "program": "dft", "energy_above_hull_meV_per_atom": 103, "magnetic_order": "none"}, "notes_on_the_results": {"notes": ["On their own k-mesh, these sums have 0.66 states per eV and atom at the Fermi level."]}, "run_times": {"this_property": ["r²SCAN single point with band energies (12 atoms, 250 k-points, bands at 22 k-points): 37 s on 4 vCPUs (Intel Xeon).", "r²SCAN single point with band energies, 8 runs (12 atoms, 250 k-points): from 9 s (bands at 121 k-points) to 64 s (bands at 320 k-points) on 16 vCPUs, summing to 5.6 min.", "BoltzTraP2, band interpolation and Boltzmann transport, 5 runs (12 atoms, 6 bands): from 4 s (22 irreducible k-points) to 11 s (791 irreducible k-points) on 4 vCPUs (AMD EPYC), summing to 34 s.", "Together these used 95 vCPU-minutes."]}}